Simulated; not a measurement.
{"formula": "Ba3Ta4MoO15", "space_group": "P4/mbm", "property": "Bader charges", "method": {"name": "r²SCAN+U (U = 2.7 eV on Mo), with Bader's analysis of the density", "program": "our DFT code", "known_error": "In our tests on over 100 crystals, our DFT code's and VASP's mean charges of an element differed by 0.01 e in the median, and by about 0.3 e at most, in perchlorates, where our DFT code's match a calculation with all the electrons."}, "notes": ["Sites are numbered by element in the order of the structure's list, and are given only where an element's atoms differ by 0.05 e or more.", "A Bader charge is not an oxidation state: in a salt it's usually smaller, and in an alloy it also counts how the atoms share the space.", "Our own script averages the atoms' charges, and gives any maximum of the density on a bond between two like atoms of a non-metal or metalloid to those atoms.", "Electrons between the atoms, as in an electride, count as an atom's unless the density has a maximum there.", "The values leave out spin–orbit coupling.", "The remaining notes are on the crystal's structure and ground state.", "r²SCAN+U can choose the wrong magnetic order, or give one to a crystal that really has none."], "caution": "The crystal's structure or ground state is in some doubt; see the notes after the results.", "values": {"mean_charges_e": {"Ba": 1.63, "Ta": 3.03, "Mo": 2.39, "O": -1.29}, "charges_of_unlike_sites_e": {"Ba1": 1.57, "Ba2": 1.66, "O1": -1.15, "O2": -1.33, "O3": -1.3, "O4": -1.27, "O5": -1.34}, "mean_basin_volumes_Å3": {"Ba": 22.3, "Ta": 9.1, "Mo": 10.5, "O": 13.6}}, "structure": {"cell": {"a": 12.681, "c": 3.954}, "sites": [["Ba", "2a", 0, 0, 0], ["Ba", "4g", 0.1692, 0.6692, 0], ["Ta", "8j", 0.0736, 0.2153, 0.5], ["Mo", "2c", 0, 0.5, 0.5], ["O", "2d", 0, 0.5, 0], ["O", "4h", 0.283, 0.783, 0.5], ["O", "8i", 0.0811, 0.2052, 0], ["O", "8j", 0.0089, 0.6605, 0.5], ["O", "8j", 0.0663, 0.8598, 0.5]], "relaxed_in": "r²SCAN+U (U = 2.7 eV on Mo)", "starting_structure": "a calculated one from the Open Quantum Materials Database"}, "ground_state": {"method": "r²SCAN+U", "program": "our DFT code", "energy_above_hull_meV_per_atom": 17, "magnetic_order": "antiferromagnetic", "kind_of_order_is_decided_in_this_method": false}, "notes_on_the_results": {"notes": ["The remaining notes are on the crystal's structure and ground state.", "The magnetic order is undecided, since the lowest states are too close to rank with confidence.", "The ground state's Fermi level lies about 1.4 eV above a gap of about 1.0 eV, with 4 electrons between them for every 46 atoms.", "The crystal comes out as a metal with its U, which suits insulators: a U favours moments, and an order of charges or orbitals that would open a gap can be missed."]}, "run_times": {"this_property": ["Our DFT code, r²SCAN+U single point with Bader charges (46 atoms, 144 k-points, spin-polarised): 6.3 min on 16 vCPUs (Intel Xeon)."]}}